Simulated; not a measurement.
{"formula": "BiF3", "space_group": "Imm2", "property": "refractive index and optical absorption", "method": {"name": "r²SCAN+rVV10 by independent particles, moved to HSE06's gap, without excitons, local fields, phonons or spin–orbit coupling", "program": "dft", "known_error": "In our tests on 54 crystals with direct gaps over 1.2 eV, it missed the refractive index measured below the gap by 3% on average, while Abbe numbers were about a quarter too high, and absorption near the edge was often only half the measured."}, "notes": ["If p, d or f levels of Bi form a band edge, spin–orbit coupling mixes them, which can shrink the spread between polarisations.", "The onsets share the error of HSE06's gap. In our tests on 56 compounds of Tl, Pb or Bi, HSE06 without spin–orbit coupling missed the measured gap by 0.5 eV on average, and was usually too wide.", "Coordinates of k are in the reciprocal axes of the conventional cell.", "The remaining notes are on the crystal's structure and ground state.", "Without spin–orbit coupling, the gap in r²SCAN+rVV10 of a compound of Pb, Bi or Po can be far wider than the real one, as it is in PbTe and Bi₂Te₃.", "With spin–orbit coupling a gap in r²SCAN+rVV10 is usually too narrow, so it needn't be nearer the real one than the gap without."], "caution": "Some of these results are doubtful; see the notes after them.", "values": {"refractive_index_at_long_wavelengths": 1.8, "electronic_permittivity": 3.24, "refractive_index_at_589_nm": 1.83, "refractive_index_at_589_nm_by_polarisation": {"along a": 1.86, "along b": 1.83, "along c": 1.79}, "birefringence_at_long_wavelengths": 0.068, "birefringence_at_589_nm": 0.07, "abbe_number": 43, "onset_of_direct_absorption_at_1_per_μm_eV": 7.05, "onset_above_band_gap_eV": 0.47, "onset_of_direct_absorption_at_10_per_μm_eV": 7.1, "direct_absorption_at_589_nm_per_μm": 0, "efficiency_of_an_ideal_solar_cell_0.5_μm_thick_by_direct_absorption_percent": 0.0}, "measured": ["Measured on BiF3 (phase not stated): refractive index 1.74 (at 589 nm).", "Measured on BiF3 (cubic, Fm-3m): refractive index 1.74 (at 589 nm)."], "structure": {"cell": {"a": 3.85, "b": 6.178, "c": 4.711}, "sites": [["Bi", "2a", 0, 0, 0], ["F", "2b", 0, 0.5, 0.2485], ["F", "4d", 0, 0.2734, 0.7073]], "relaxed_in": "r²SCAN+rVV10", "starting_structure": "a calculated one from the Alexandria database"}, "ground_state": {"method": "r²SCAN+rVV10", "program": "dft", "energy_above_hull_meV_per_atom": 55, "magnetic_order": "none"}, "notes_on_the_results": {"notes": ["Every transition is moved up by 0.91 eV, which makes the least direct gap 7.05 eV, as in HSE06. The band gap in HSE06 is 6.58 eV, and without phonons nothing is absorbed between the two.", "The transition across r²SCAN+rVV10's least direct gap, at a point near k = (0, 0.83, 0), is allowed: its Kane energy 2|p|²/m is 3.22 eV, as a mean over polarisations (0.00 along a, 8.1 along b and 1.5 along c).", "Some polarisation reaches 1 per μm at 7.05 eV, and at 7.20 eV all of them do, a spread of 0.14 eV. By axis, it is first reached at 7.20 eV along a, 7.05 eV along b and 7.05 eV along c.", "Up to 14 eV, the mean ε₂, smoothed by 0.1 eV, has peaks of 8.4 at 7.5 eV, 5.8 at 8.6 eV, 5.2 at 9.6 eV and 0.55 at 13.6 eV.", "Spin–orbit coupling, which is left out, narrows the least direct gap by 1.26 eV, and may move the onsets by as much.", "The remaining notes are on the crystal's structure and ground state.", "The crystal lies 55 meV per atom above another structure of this formula, one from the Materials Project in space group Pnma."]}, "run_times": {"this_property": ["HSE06 single point with band energies (4 atoms, 108 k-points, bands at 5 k-points): 7 s on 16 vCPUs (Intel Xeon).", "r²SCAN+rVV10 single point with independent-particle optics (4 atoms, 288 k-points, 144-point k-mesh for the optics, 32 bands, k·p interpolation between the k-points): 17 s on 4 vCPUs (Intel Xeon).", "r²SCAN+rVV10 single point with independent-particle optics (4 atoms, 288 k-points, 1 k-point for the optics, 10 empty bands): 12 s on 4 vCPUs (Intel Xeon).", "Together these used 3.8 vCPU-minutes."]}}